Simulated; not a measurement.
{"formula": "HoTeI", "space_group": "Pmmn", "property": "orbital make-up of the electronic states", "method": {"name": "r²SCAN+rVV10, with Löwdin's projections of the states", "program": "our DFT code", "known_error": "In our tests on 61 crystals, our DFT code and VASP agreed within 0.05 eV on a centre and 1 point on a share nine times in ten, but another choice of orbitals often changes a share by 10 to 60% of itself, and typically moves a centre by 0.1 eV, or by 0.3 for an early metal's d and 0.7 for a metal's p."}, "notes": ["Our DFT code projects the states on free atoms' orbitals, made orthogonal by Löwdin's method, and our own script averages over energy, so counts and shares are approximate.", "A shell's centre is the mean energy of the middle 80% of its filled states, over all its element's atoms, and its marks are the means around their 10% and 90% points. Its count includes its share of the bonds, so a formally empty shell has one too.", "Energies are from the valence-band top, and states are counted down to −17 eV. A shell may have gaps between its marks, so its centre is a mean and needn't be a level. Weight in a distant band can pull a mark far out, and the centre too.", "The shares of the highest filled and the lowest empty state are means over any states that are degenerate with them. Those within 0.3 eV can differ, since a flatter band nearby can outweigh that state.", "The rest of the states lies in shells that aren't named, such as most elements' outer s, or in no orbital, as between the atoms. Most metals' empty p shells aren't projected on, so their neighbours' counts and shares take in part of that weight.", "The d shell of Ho is wide enough to take in part of the neighbours' states, so its weight in the filled states can be too high.", "These states are calculated without spin–orbit coupling, which would split I 5p and Te 5p.", "The remaining notes are on the crystal's structure and ground state.", "Ho is calculated as trivalent, with its 4f electrons held in the core, so their moment and levels are left out. Its PAW file is pslibrary's, regenerated with an added f projector that was set by agreement with VASP.", "The gap in r²SCAN+rVV10 is typically 20 to 30% too narrow, by our tests.", "With spin–orbit coupling a gap in r²SCAN+rVV10 is usually too narrow, so it needn't be nearer the real one than the gap without.", "The ground state's values with spin–orbit coupling are our DFT code's without it, plus the changes that VASP finds in r²SCAN, since our DFT code can't add it with our PAW files that hold 4f electrons in the core."], "caution": "The crystal's structure or ground state is in some doubt; see the notes after the results.", "structure": {"origin_choice": 2, "cell": {"a": 4.289, "b": 6.056, "c": 8.628}, "sites": [["Ho", "2a", 0.25, 0.25, 0.1337], ["Te", "2b", 0.25, 0.75, 0.1185], ["I", "2b", 0.25, 0.75, 0.6211]], "relaxed_in": "r²SCAN+rVV10", "starting_structure": "a calculated one, made by putting other elements into a structure from the Materials Project or the Crystallography Open Database and relaxing it with the learned potential PET-OMat"}, "values": {"filled_shells": {"Ho 5d": {"electrons_per_atom": 1.9, "centre_eV": null, "lower_mark_eV": null, "upper_mark_eV": -1.1}, "Te 5s": {"electrons_per_atom": 1.7, "centre_eV": -10.3, "lower_mark_eV": -10.6, "upper_mark_eV": -9.4}, "Te 5p": {"electrons_per_atom": 4.6, "centre_eV": -1.82, "lower_mark_eV": -3.3, "upper_mark_eV": -0.7}, "I 5p": {"electrons_per_atom": 5.3, "centre_eV": -2.26, "lower_mark_eV": -3.4, "upper_mark_eV": -1.0}}, "shares_within_0.3_eV_of_the_valence_band_top_percent": {"Te 5p": 70, "I 5p": 19, "Ho 5d": 9, "the rest": 1}, "shares_within_0.3_eV_of_the_conduction_band_bottom_percent": {"Ho 5d": 81, "Te 5p": 7, "I 5p": 5, "the rest": 6}, "shares_of_the_highest_filled_state_percent": {"Te 5p": 75, "I 5p": 19, "Ho 5d": 6, "the rest": 1}, "shares_of_the_lowest_empty_state_percent": {"Ho 5d": 83, "Te 5p": 9, "I 5p": 4, "the rest": 5}}, "ground_state": {"method": "r²SCAN+rVV10", "program": "our DFT code", "energy_above_hull_meV_per_atom": 4, "magnetic_order_without_4f_moments": "none"}, "notes_on_the_results": {"notes": ["Part of Ho 5d lies far down, among the s bands, which pull its lower mark down to −9.5 eV, and can pull its centre too, which comes out at −2.81 eV, so neither is given as a value.", "The remaining notes are on the crystal's structure and ground state.", "The crystal's relaxation moved far from the starting structure.", "The ground state's band edges weren't searched for again with spin–orbit coupling, so its gap with that may be too wide."]}, "run_times": {"this_property": ["Our DFT code, r²SCAN+rVV10 single point with density of states (6 atoms, 72 k-points, 819-point k-mesh for the density of states): 24 s on 16 vCPUs (Intel Xeon)."]}}